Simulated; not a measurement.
{"formula": "TaSe2", "space_group": "Fmm2", "property": "relaxed structure and formation energy", "method": {"name": "r²SCAN+rVV10", "program": "dft", "known_error": "On layered crystals in our tests, it missed measured formation enthalpies by 0.08 eV per atom and volumes by 1.9% on average. Its competing phases and elements may have used any of our builds. Put on one zero, their energies agreed within 0.13 meV per atom in nine of ten, but about one magnetic run in fifty ended in another state."}, "notes": ["A learned potential took the relaxation's first steps, and DFT finished it. No distortion of lower symmetry was looked for, except any that an order of spins or orbitals brings, so the crystal may be unstable against one.", "The values with spin–orbit coupling rest on a further run, with no atom moved and the spins started along c. All the others leave it out.", "The hull is built from a list of measured and predicted phases of these elements, in the same method. Most of those were relaxed by a learned potential and then loosely by DFT, which in a few left the potential's cell as it was.", "In our tests the cohesive energies of 22 transition metals missed by 0.4 eV per atom on average, and a compound carries its elements' errors in proportion.", "The formation energy is relative to bcc Ta and trigonal Se.", "Its gap is called direct or indirect in the zone of the magnetic cell, which is 4 times as large as the crystal's primitive cell and folds its bands.", "The magnetic orders were compared without spin–orbit coupling, which is strong on Ta, and can change which is lowest.", "r²SCAN+rVV10 can choose the wrong magnetic order, or give one to a crystal that really has none."], "caution": "Some of these results are doubtful; see the notes after them.", "values": {"formation_energy_eV_per_atom": -0.937, "energy_above_hull_meV_per_atom": 0, "cohesive_energy_eV_per_atom": 5.52, "band_gap_eV": 0.16, "gap_is_direct": false, "least_direct_gap_eV": 0.28, "density_g_per_cm3": 8.29, "volume_Å3_per_atom": 22.62, "magnetic_order": "antiferromagnetic", "kind_of_order_is_decided_in_this_method": true, "net_moment_μB_per_formula_unit": 0.0, "formation_energy_with_spin_orbit_eV_per_atom": -0.935, "band_gap_with_spin_orbit_eV": 0.0, "dimensions_of_bonding": 2, "is_polar": true, "nearest_neighbours_Å": {"Ta–Se": 2.59}, "neighbours": {"Ta": "6 Se (2 at 2.59 and 4 at 2.60 Å) and 6 Ta (4 at 3.44 and 2 at 3.46 Å) [TaSe₆ trigonal prism]", "Se": "3 Ta (1 at 2.59 and 2 at 2.60 Å)"}, "lowest_mixture_of_other_formulas": [{"formula": "Ta7Se12", "space_group": "C2/m", "share_of_atoms": 0.704, "formation_energy_eV_per_atom": -0.915, "structure_is_by_analogy": true}, {"formula": "TaSe3", "space_group": "P2_1/m", "share_of_atoms": 0.296, "formation_energy_eV_per_atom": -0.762, "structure_is_from": "the Materials Project"}], "energy_above_that_mixture_meV_per_atom": -67}, "measured": ["Measured on TaSe2 (2H, P63/mmc): band gap 0 eV (a metal, no gap).", "Measured on TaSe2 (P63/mmc): band gap 0 eV (a metal, no gap).", "Measured on TaSe2 (α): density 8.6 g/cm³.", "Measured on TaSe2 (P63/mmc): volume 21.67 Å³/atom (diffraction).", "Measured on TaSe2 (P63/mmc): volume 21.58 Å³/atom (diffraction)."], "structure": {"cell": {"a": 3.463, "b": 13.163, "c": 5.955}, "sites": [["Ta", "4a", 0, 0, 0], ["Se", "8c", 0, 0.1266, 0.3329]], "relaxed_in": "r²SCAN+rVV10", "before_relaxation": {"source": "a calculated one from the Open Quantum Materials Database", "space_group": "Cmm2", "cell": {"a": 3.473, "b": 17, "c": 6.017}, "sites": [["Ta", "2a", 0, 0, 0], ["Ta", "2b", 0, 0.5, 0.491], ["Se", "4e", 0, 0.0978, 0.6639], ["Se", "4e", 0, 0.4005, 0.1607]]}}, "notes_on_the_results": {"notes": ["The crystal's relaxation moved far from the starting structure.", "The crystal's relaxation began in space group Cmm2 with 6 atoms in the primitive cell, and ended within 0.03 Å of the higher symmetry of space group Fmm2.", "Through its 6 Se, Ta shares edges with 6 Ta.", "The strongest bonds, judged by their lengths, form layers, and the shortest contact between those is Se–Se at 3.68 Å.", "Another structure of this formula, a measured one (COD 2310532) in space group P6_3/mmc, lies 1 meV per atom below the crystal, which counts as a tie, and its volume is about 2% smaller.", "With spin–orbit coupling it has no gap, as the valence and conduction bands touch.", "Calculated moments can open a gap as narrow as this crystal's in one that is really a metal, as r²SCAN's do in TaSe₂, though a real gap may also be wider."]}, "run_times": {"relaxation_and_ground_state": ["The learned potential PET-MAD, first guess at the structure, which DFT may not use (6 atoms): 11 s on 4 vCPUs (AMD EPYC).", "r²SCAN+rVV10 single point, 8 runs (6 atoms): from 11 s (360 k-points, light settings) to 29 s (384 k-points, spin-polarised, light settings) on 4 vCPUs (AMD EPYC), summing to 2.6 min.", "r²SCAN+rVV10 single point, 11 runs (spin-polarised, light settings): from 9 s (12 atoms, 192 k-points) to 56 s (24 atoms, 96 k-points) on 16 vCPUs (AMD EPYC), summing to 3.5 min.", "r²SCAN+rVV10 relaxation, 7 runs: from 16 s (6 atoms, 360 k-points, 8 steps) to 33 s (6 atoms, 240 k-points, spin-polarised, 10 steps) on 16 vCPUs (AMD EPYC), summing to 2.8 min.", "r²SCAN+rVV10 single point with band energies, 4 runs (12 atoms, spin-polarised): from 10 s (48 k-points, bands at 13 k-points) to 43 s (375 k-points, bands at 101 k-points) on 16 vCPUs (AMD EPYC), summing to 2.0 min.", "r²SCAN+rVV10+SOC single point with band energies (12 atoms, 48 k-points, bands at 13 k-points): 24 s on 16 vCPUs (AMD EPYC).", "Together these used 2.5 vCPU-hours."]}}